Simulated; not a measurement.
{"formula": "Ca3Al2P4", "space_group": "C2/c", "property": "shifts of the vibrations at Γ with pressure", "method": {"name": "harmonic modes at Γ, from force constants by perturbation theory in r²SCAN, in cells with 2% less and more volume, with the shape and atoms relaxed", "program": "The DFT code, with our own scripts for the modes and their slopes", "known_error": "In our tests on 14 insulators without moments, half of 62 measured slopes, all under 10 cm⁻¹ per GPa, were met within 0.4, and nine in ten within 1.1."}, "notes": ["A Grüneisen parameter is −d ln ν/d ln V, and a slope is that times the frequency over the bulk modulus, both at zero pressure and 0 K.", "In our tests, two codes' Grüneisen parameters differed by up to 0.15 for lines above 170 cm⁻¹, and mostly by up to 0.4 for those from 90 to 150, and none under 90 was compared. For a line near 90 cm⁻¹ that pressure softens fast, they were −5.9 and −4.4.", "Polar modes are taken at their transverse frequencies.", "The cell's angles change too, so the axes' changes needn't add up to the volume's.", "The remaining notes are on the crystal's structure and ground state.", "The gap in r²SCAN is typically 20 to 30% too narrow, by our tests."], "structure": {"cell": {"a": 12.631, "b": 9.821, "c": 6.46, "beta": 90.39}, "sites": [["Ca", "4e", 0, 0.0986, 0.25], ["Ca", "8f", 0.1206, 0.3708, 0.972], ["Al", "8f", 0.2037, 0.124, 0.5892], ["P", "8f", 0.1136, 0.3281, 0.4765], ["P", "8f", 0.1558, 0.0859, 0.9359]], "relaxed_in": "r²SCAN", "starting_structure": "a calculated one from the Materials Project"}, "values": {"highest_mode_slope_cm-1_per_GPa": 8.4, "highest_mode_gruneisen_parameter": 1.18, "least_gruneisen_parameter_of_modes_from_50_cm-1": 0.5, "modes": [{"frequency_cm-1": 82, "symmetry": "Ag", "allowed_in": "Raman", "gruneisen_parameter": 4.6, "slope_cm-1_per_GPa": 6.2, "kinetic_energy_and_motion": "Ca 99%"}, {"frequency_cm-1": 95, "symmetry": "Bu", "allowed_in": "infrared", "gruneisen_parameter": 4.1, "slope_cm-1_per_GPa": 6.4, "kinetic_energy_and_motion": "Ca 77%, P 18%"}, {"frequency_cm-1": 102, "symmetry": "Bg", "allowed_in": "Raman", "gruneisen_parameter": 3.9, "slope_cm-1_per_GPa": 6.5, "kinetic_energy_and_motion": "Ca 93%"}, {"frequency_cm-1": 107, "symmetry": "Au", "allowed_in": "infrared", "gruneisen_parameter": 2.5, "slope_cm-1_per_GPa": 4.4, "kinetic_energy_and_motion": "Ca 88%"}, {"frequency_cm-1": 122, "symmetry": "Ag", "allowed_in": "Raman", "gruneisen_parameter": 1.0, "slope_cm-1_per_GPa": 1.9, "kinetic_energy_and_motion": "Ca 42%, P 42%, Al 16%"}, {"frequency_cm-1": 129, "symmetry": "Bu", "allowed_in": "infrared", "gruneisen_parameter": 0.7, "slope_cm-1_per_GPa": 1.4, "kinetic_energy_and_motion": "Ca 46%, P 37%, Al 17%"}, {"frequency_cm-1": 133, "symmetry": "Au", "allowed_in": "infrared", "gruneisen_parameter": 2.3, "slope_cm-1_per_GPa": 5.1, "kinetic_energy_and_motion": "Ca 82%, P 17%"}, {"frequency_cm-1": 144, "symmetry": "Bg", "allowed_in": "Raman", "gruneisen_parameter": 0.5, "slope_cm-1_per_GPa": 1.1, "kinetic_energy_and_motion": "P 46%, Ca 43%"}, {"frequency_cm-1": 146, "symmetry": "Bg", "allowed_in": "Raman", "gruneisen_parameter": 1.1, "slope_cm-1_per_GPa": 2.5, "kinetic_energy_and_motion": "P 71%, Ca 27%"}, {"frequency_cm-1": 147, "symmetry": "Ag", "allowed_in": "Raman", "gruneisen_parameter": 1.0, "slope_cm-1_per_GPa": 2.4, "kinetic_energy_and_motion": "P 58%, Ca 26%, Al 16%"}, {"frequency_cm-1": 150, "symmetry": "Au", "allowed_in": "infrared", "gruneisen_parameter": 1.2, "slope_cm-1_per_GPa": 2.9, "kinetic_energy_and_motion": "P 71%, Al 22%"}, {"frequency_cm-1": 154, "symmetry": "Bg", "allowed_in": "Raman", "gruneisen_parameter": 0.8, "slope_cm-1_per_GPa": 2.0, "kinetic_energy_and_motion": "Ca 67%, P 25%"}, {"frequency_cm-1": 157, "symmetry": "Au", "allowed_in": "infrared", "gruneisen_parameter": 0.5, "slope_cm-1_per_GPa": 1.2, "kinetic_energy_and_motion": "Ca 45%, P 32%, Al 23%"}, {"frequency_cm-1": 165, "symmetry": "Bu", "allowed_in": "infrared", "gruneisen_parameter": 1.9, "slope_cm-1_per_GPa": 5.2, "kinetic_energy_and_motion": "Ca 82%"}, {"frequency_cm-1": 168, "symmetry": "Ag", "allowed_in": "Raman", "gruneisen_parameter": 1.0, "slope_cm-1_per_GPa": 2.7, "kinetic_energy_and_motion": "P 67%, Al 25%"}, {"frequency_cm-1": 175, "symmetry": "Bg", "allowed_in": "Raman", "gruneisen_parameter": 1.62, "slope_cm-1_per_GPa": 4.6, "kinetic_energy_and_motion": "Ca 77%, P 17%"}, {"frequency_cm-1": 177, "symmetry": "Bu", "allowed_in": "infrared", "gruneisen_parameter": 1.67, "slope_cm-1_per_GPa": 4.8, "kinetic_energy_and_motion": "P 51%, Ca 49%"}, {"frequency_cm-1": 181, "symmetry": "Bg", "allowed_in": "Raman", "gruneisen_parameter": 0.97, "slope_cm-1_per_GPa": 2.9, "kinetic_energy_and_motion": "Ca 69%, P 24%"}, {"frequency_cm-1": 184, "symmetry": "Ag", "allowed_in": "Raman", "gruneisen_parameter": 0.86, "slope_cm-1_per_GPa": 2.6, "kinetic_energy_and_motion": "Ca 62%, P 22%, Al 17%"}, {"frequency_cm-1": 189, "symmetry": "Ag", "allowed_in": "Raman", "gruneisen_parameter": 1.19, "slope_cm-1_per_GPa": 3.7, "kinetic_energy_and_motion": "Ca 89%"}, {"frequency_cm-1": 194, "symmetry": "Au", "allowed_in": "infrared", "gruneisen_parameter": 1.86, "slope_cm-1_per_GPa": 5.9, "kinetic_energy_and_motion": "P 42%, Ca 41%, Al 17%"}, {"frequency_cm-1": 203, "symmetry": "Bu", "allowed_in": "infrared", "gruneisen_parameter": 0.97, "slope_cm-1_per_GPa": 3.2, "kinetic_energy_and_motion": "P 62%, Ca 20%, Al 18%"}, {"frequency_cm-1": 204, "symmetry": "Ag", "allowed_in": "Raman", "gruneisen_parameter": 1.57, "slope_cm-1_per_GPa": 5.2, "kinetic_energy_and_motion": "P 45%, Ca 40%, Al 16%"}, {"frequency_cm-1": 210, "symmetry": "Bg", "allowed_in": "Raman", "gruneisen_parameter": 0.83, "slope_cm-1_per_GPa": 2.9, "kinetic_energy_and_motion": "P 49%, Al 35%, Ca 16%"}, {"frequency_cm-1": 219, "symmetry": "Bu", "allowed_in": "infrared", "gruneisen_parameter": 1.39, "slope_cm-1_per_GPa": 5.0, "kinetic_energy_and_motion": "Ca 42%, P 41%, Al 18%"}, {"frequency_cm-1": 225, "symmetry": "Au", "allowed_in": "infrared", "gruneisen_parameter": 1.36, "slope_cm-1_per_GPa": 5.0, "kinetic_energy_and_motion": "Ca 49%, P 44%"}, {"frequency_cm-1": 236, "symmetry": "Au", "allowed_in": "infrared", "gruneisen_parameter": 1.49, "slope_cm-1_per_GPa": 5.7, "kinetic_energy_and_motion": "P 61%, Ca 36%"}, {"frequency_cm-1": 237, "symmetry": "Bu", "allowed_in": "infrared", "gruneisen_parameter": 1.52, "slope_cm-1_per_GPa": 5.9, "kinetic_energy_and_motion": "Ca 61%, P 34%"}, {"frequency_cm-1": 237, "symmetry": "Bg", "allowed_in": "Raman", "gruneisen_parameter": 0.89, "slope_cm-1_per_GPa": 3.4, "kinetic_energy_and_motion": "P 56%, Al 25%, Ca 19%"}, {"frequency_cm-1": 246, "symmetry": "Ag", "allowed_in": "Raman", "gruneisen_parameter": 0.91, "slope_cm-1_per_GPa": 3.7, "kinetic_energy_and_motion": "P 58%, Al 31%"}, {"frequency_cm-1": 248, "symmetry": "Bg", "allowed_in": "Raman", "gruneisen_parameter": 1.37, "slope_cm-1_per_GPa": 5.5, "kinetic_energy_and_motion": "P 49%, Ca 41%"}, {"frequency_cm-1": 251, "symmetry": "Bu", "allowed_in": "infrared", "gruneisen_parameter": 1.19, "slope_cm-1_per_GPa": 4.9, "kinetic_energy_and_motion": "P 61%, Ca 23%, Al 17%"}, {"frequency_cm-1": 263, "symmetry": "Au", "allowed_in": "infrared", "gruneisen_parameter": 0.53, "slope_cm-1_per_GPa": 2.3, "kinetic_energy_and_motion": "P 59%, Al 33%"}, {"frequency_cm-1": 269, "symmetry": "Ag", "allowed_in": "Raman", "gruneisen_parameter": 1.02, "slope_cm-1_per_GPa": 4.5, "kinetic_energy_and_motion": "P 65%, Ca 19%, Al 16%"}, {"frequency_cm-1": 285, "symmetry": "Bg", "allowed_in": "Raman", "gruneisen_parameter": 1.12, "slope_cm-1_per_GPa": 5.2, "kinetic_energy_and_motion": "P 43%, Ca 35%, Al 23%"}, {"frequency_cm-1": 311, "symmetry": "Au", "allowed_in": "infrared", "gruneisen_parameter": 0.89, "slope_cm-1_per_GPa": 4.5, "kinetic_energy_and_motion": "P 81%, Al 18%; stretches Al–P"}, {"frequency_cm-1": 317, "symmetry": "Ag", "allowed_in": "Raman", "gruneisen_parameter": 1.01, "slope_cm-1_per_GPa": 5.2, "kinetic_energy_and_motion": "P 73%, Al 27%; stretches Al–P"}, {"frequency_cm-1": 322, "symmetry": "Bu", "allowed_in": "infrared", "gruneisen_parameter": 1.2, "slope_cm-1_per_GPa": 6.3, "kinetic_energy_and_motion": "P 85%"}, {"frequency_cm-1": 327, "symmetry": "Bg", "allowed_in": "Raman", "gruneisen_parameter": 1.2, "slope_cm-1_per_GPa": 6.4, "kinetic_energy_and_motion": "Al 51%, P 42%; stretches Al–P"}, {"frequency_cm-1": 335, "symmetry": "Ag", "allowed_in": "Raman", "gruneisen_parameter": 1.2, "slope_cm-1_per_GPa": 6.6, "kinetic_energy_and_motion": "P 72%, Al 26%; stretches Al–P"}, {"frequency_cm-1": 343, "symmetry": "Bg", "allowed_in": "Raman", "gruneisen_parameter": 1.08, "slope_cm-1_per_GPa": 6.0, "kinetic_energy_and_motion": "P 85%; stretches Al–P"}, {"frequency_cm-1": 373, "symmetry": "Bu", "allowed_in": "infrared", "gruneisen_parameter": 0.88, "slope_cm-1_per_GPa": 5.4, "kinetic_energy_and_motion": "Al 66%, P 32%; stretches Al–P"}, {"frequency_cm-1": 374, "symmetry": "Au", "allowed_in": "infrared", "gruneisen_parameter": 1.03, "slope_cm-1_per_GPa": 6.3, "kinetic_energy_and_motion": "Al 62%, P 38%; stretches Al–P"}, {"frequency_cm-1": 390, "symmetry": "Bu", "allowed_in": "infrared", "gruneisen_parameter": 0.94, "slope_cm-1_per_GPa": 6.0, "kinetic_energy_and_motion": "Al 62%, P 35%; stretches Al–P"}, {"frequency_cm-1": 392, "symmetry": "Bg", "allowed_in": "Raman", "gruneisen_parameter": 1.0, "slope_cm-1_per_GPa": 6.4, "kinetic_energy_and_motion": "Al 59%, P 39%; stretches Al–P"}, {"frequency_cm-1": 403, "symmetry": "Au", "allowed_in": "infrared", "gruneisen_parameter": 1.07, "slope_cm-1_per_GPa": 7.0, "kinetic_energy_and_motion": "P 59%, Al 40%; stretches Al–P"}, {"frequency_cm-1": 409, "symmetry": "Ag", "allowed_in": "Raman", "gruneisen_parameter": 1.25, "slope_cm-1_per_GPa": 8.4, "kinetic_energy_and_motion": "P 57%, Al 42%; stretches Al–P"}, {"frequency_cm-1": 410, "symmetry": "Bu", "allowed_in": "infrared", "gruneisen_parameter": 1.24, "slope_cm-1_per_GPa": 8.3, "kinetic_energy_and_motion": "P 53%, Al 45%; stretches Al–P"}, {"frequency_cm-1": 416, "symmetry": "Au", "allowed_in": "infrared", "gruneisen_parameter": 1.02, "slope_cm-1_per_GPa": 6.9, "kinetic_energy_and_motion": "Al 53%, P 44%; stretches Al–P"}, {"frequency_cm-1": 423, "symmetry": "Ag", "allowed_in": "Raman", "gruneisen_parameter": 1.02, "slope_cm-1_per_GPa": 7.0, "kinetic_energy_and_motion": "Al 66%, P 33%; stretches Al–P"}, {"frequency_cm-1": 436, "symmetry": "Bg", "allowed_in": "Raman", "gruneisen_parameter": 1.18, "slope_cm-1_per_GPa": 8.4, "kinetic_energy_and_motion": "Al 50%, P 49%; stretches Al–P"}], "bulk_modulus_GPa": 61, "percent_change_of_axes_for_1_percent_of_volume": {"a": 0.3, "b": 0.25, "c": 0.44}}, "ground_state": {"method": "r²SCAN", "program": "dft", "energy_above_hull_meV_per_atom": 0, "magnetic_order": "none"}, "notes_on_the_results": {"notes": ["A separate calculation of its harmonic spectrum, by frozen waves, found no imaginary mode at its own wavevectors."]}, "run_times": {"this_property": ["r²SCAN relaxation in a fixed cell, 7 runs (18 atoms, 90 k-points): from 10 s (2 steps) to 18 s (4 steps) on 16 vCPUs (AMD EPYC), summing to 1.7 min.", "r²SCAN DFPT Γ-point phonons with their ground state, 3 runs (18 atoms, 48 k-points): 34 to 38 s each on 16 vCPUs (AMD EPYC), summing to 1.8 min.", "Together these used 56 vCPU-minutes."]}}